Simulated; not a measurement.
{"formula": "MgIrAgZn", "space_group": "F-43m", "property": "orbital make-up of the electronic states", "method": {"name": "r²SCAN, with Löwdin's projections of the states", "program": "our DFT code", "known_error": "In our tests on 61 crystals, our DFT code and VASP agreed within 0.05 eV on a centre and 1 point on a share nine times in ten, but another choice of orbitals often changes a share by 10 to 60% of itself, and typically moves a centre by 0.1 eV, or by 0.3 for an early metal's d and 0.7 for a metal's p."}, "notes": ["Our DFT code projects the states on free atoms' orbitals, made orthogonal by Löwdin's method, and our own script averages over energy, so counts and shares are approximate.", "A shell's centre is the mean energy of the middle 80% of its filled states, over all its element's atoms, and its marks are the means around their 10% and 90% points. Its count includes its share of the bonds, so a formally empty shell has one too.", "In our tests against measurement (in arXiv:1505.05245 and arXiv:2007.11150), r²SCAN put the d states of Zn and Cd 1.6 to 3.2 eV too high.", "Energies are from the Fermi level, and states are counted down to −12 eV, or −17 for Zn 3d. A shell may have gaps between its marks, so its centre is a mean and needn't be a level. Weight in a distant band can pull a mark far out, and the centre too.", "Densities of states are of both spins, and are converged to about 5%, except beside narrow peaks and in dips. Those at the Fermi level are averaged over about 0.1 eV, so beside a steep edge they take in its tail.", "These states are calculated without spin–orbit coupling, which would split Ir 5d."], "caution": "Some of these results are doubtful; see the notes after them.", "values": {"filled_shells": {"Ir 5d": {"electrons_per_atom": 8.7, "centre_eV": -2.16, "lower_mark_eV": -4.4, "upper_mark_eV": -1.1}, "Ag 4d": {"electrons_per_atom": 9.9, "centre_eV": -5.47, "lower_mark_eV": -6.6, "upper_mark_eV": -4.1}, "Zn 3d": {"electrons_per_atom": 10.0, "centre_eV": -7.33, "lower_mark_eV": -7.5, "upper_mark_eV": -6.5}}, "states_at_the_fermi_level_per_eV_per_atom": 0.32, "mean_states_per_eV_per_atom_in_ranges_from_the_fermi_level": {"−1.5 to 0 eV": 0.49, "−0.3 to 0 eV": 0.31, "0 to 0.3 eV": 0.3, "0 to 1.5 eV": 0.3}, "shares_at_the_fermi_level_percent": {"Ir 5d": 37, "Ag 4d": 5, "Zn 3d": 1, "the rest": 57}, "states_at_the_fermi_level_per_eV_per_atom_of_its_element": {"Ir 5d": 0.48, "Ag 4d": 0.067, "Zn 3d": 0.01}}, "structure": {"cell": {"a": 6.223}, "sites": [["Mg", "4a", 0, 0, 0], ["Ir", "4c", 0.25, 0.25, 0.25], ["Ag", "4d", 0.75, 0.75, 0.75], ["Zn", "4b", 0.5, 0.5, 0.5]], "relaxed_in": "r²SCAN", "starting_structure": "a calculated one from the Alexandria database"}, "ground_state": {"method": "r²SCAN", "program": "our DFT code", "energy_above_hull_meV_per_atom": 78, "magnetic_order": "none"}, "notes_on_the_results": {"notes": ["Within 1.5 eV of the Fermi level the density of states, per eV and atom and averaged over about 0.1 eV, is highest (1.31) at the lower end of that range. Within 1.5 eV of the Fermi level it is lowest (0.26) at −0.75 eV.", "The rest of the states lies in shells that aren't named, such as most elements' outer s, or in no orbital, as between the atoms. At the Fermi level it is so large that the named shells are a poor description. Most metals' empty p shells aren't projected on, so their neighbours' counts and shares take in part of that weight."]}, "run_times": {"this_property": ["Our DFT code, r²SCAN single point with density of states (4 atoms, 10×10×10 k-mesh, 18×18×18 k-mesh for the density of states): 29 s on 4 vCPUs (Intel Xeon)."]}}